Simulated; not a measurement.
{"formula": "WB2", "space_group": "P6_3/mmc", "property": "the elastic constants, and the bulk, shear and Young's moduli", "method": {"name": "small strains, starting from the crystal as relaxed in r²SCAN+D4", "program": "our DFT code", "run_in": "r²SCAN+D4", "as_run": ["Our DFT code strained the relaxed crystal, in r²SCAN+D4."], "in_general": "The cell is strained slightly along each independent direction, its atoms are relaxed, and the elastic constants are read from the stresses, in the ground state's own method and magnetic order. The moduli are Hill's means for a dense polycrystal at 0 K. They say how a perfect crystal gives at first, and nothing of when it yields or breaks. Our DFT code, VASP or ABINIT gives the forces and stresses, and our own scripts fit the constants to them. Outside our DFT code they also relax the atoms, and they correct VASP's stress for its cutoff.", "caveats": ["This compound was long called W₂B₅, but is now known to be W₂B₄."]}, "notes": ["Our DFT code strained the relaxed crystal, in r²SCAN+D4."], "values": {"bulk_modulus_in_GPa": 343, "shear_modulus_in_GPa": 244, "Young's_modulus_in_GPa": 592}, "structure": {"cell": {"a": 3.002, "c": 13.935}, "sites": [["W", "4f", "1/3", "2/3", 0.6355], ["B", "2b", 0, 0, 0.25], ["B", "2c", "1/3", "2/3", 0.25], ["B", "4f", "1/3", "2/3", 0.0233]], "relaxed_in": "r²SCAN+D4", "starting_structure": "a calculated one from the Materials Project"}, "notes_on_the_results": {"notes": ["Elastic constants in GPa (atoms relaxed under strains of about 2%, x along a and y in the plane of a and b): C₁₁ = 636, C₁₂ = 151, C₁₃ = 199, C₃₃ = 731, C₄₄ = 248.", "A polycrystal, by Hill's mean: bulk modulus 343 GPa, shear modulus 244 GPa, Young's modulus 592 GPa, Poisson's ratio 0.21.", "A scan of these strained cells with the program dftd4 found no sharp step in D4."]}, "run_times": {"this_calculation": ["Our DFT code, r²SCAN+D4 relaxation in a fixed cell for the elastic constants, 5 runs (12 atoms, 2,420 k-points): from 11 s to 41 s (both of those: 4 steps) on 16 vCPUs, summing to 2.2 min.", "dftd4, D4 dispersion coefficients under strain (12 atoms): 1 s on 4 vCPUs (Intel Xeon).", "Together these used 36 vCPU-minutes."]}}